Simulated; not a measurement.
{"formula": "BiTaW2O10", "space_group": "Amm2", "property": "refractive index and optical absorption", "method": {"name": "r²SCAN by independent particles, moved to HSE06's gap, without excitons, local fields, phonons or spin–orbit coupling", "program": "dft", "known_error": "In our tests on 54 crystals with direct gaps over 1.2 eV, it missed the refractive index measured below the gap by 3% on average, while Abbe numbers were about a quarter too high, and absorption near the edge was often only half the measured."}, "notes": ["If p, d or f levels of Bi and W form a band edge, spin–orbit coupling mixes them, which can brighten a weak or forbidden transition, though not one that parity forbids.", "The onsets share the error of HSE06's gap. In our tests on 150 semiconductors to which it gave 1 to 4 eV, HSE06 missed the measured gap by 0.3 eV on average, and was up to about 1 eV too narrow in ionic ones.", "The remaining notes are on the crystal's structure and ground state.", "The gap in r²SCAN is typically 20 to 30% too narrow, by our tests."], "caution": "Some of these results are doubtful; see the notes after them.", "structure": {"cell": {"a": 3.77, "b": 12.885, "c": 7.786}, "sites": [["Bi", "2a", 0, 0, 0], ["Ta", "2a", 0, 0, 0.4768], ["W", "4d", 0, 0.2454, 0.7435], ["O", "2b", 0.5, 0, 0.4343], ["O", "2b", 0.5, 0, 0.8745], ["O", "4d", 0, 0.1128, 0.2775], ["O", "4d", 0, 0.1126, 0.636], ["O", "4d", 0, 0.2017, 0.9607], ["O", "4e", 0.5, 0.2521, 0.2127]], "relaxed_in": "r²SCAN", "starting_structure": "a calculated one from the Alexandria database"}, "values": {"refractive_index_at_long_wavelengths": 2.37, "electronic_permittivity": 5.62, "refractive_index_at_589_nm": 2.52, "refractive_index_at_589_nm_by_polarisation": {"along a": 2.63, "along b": 2.57, "along c": 2.34}, "birefringence_at_long_wavelengths": 0.256, "birefringence_at_589_nm": 0.293, "abbe_number": null, "onset_of_direct_absorption_at_1_per_μm_eV": 2.8, "onset_above_band_gap_eV": 0.96, "onset_of_direct_absorption_at_10_per_μm_eV": 3.09, "direct_absorption_at_589_nm_per_μm": 0, "efficiency_of_an_ideal_solar_cell_0.5_μm_thick_by_direct_absorption_percent": 5.1}, "ground_state": {"method": "r²SCAN", "program": "dft", "energy_above_hull_meV_per_atom": 101, "magnetic_order": "none"}, "notes_on_the_results": {"notes": ["Every transition is moved up by 0.81 eV, which makes the least direct gap 2.39 eV, as in HSE06. The band gap in HSE06 is 1.84 eV, and without phonons nothing is absorbed between the two.", "The transition across r²SCAN's least direct gap, at Γ, is forbidden or nearly so: its Kane energy 2|p|²/m is under 0.01 eV. The first transition at that point whose mean Kane energy is 1 eV or more lies 1.45 eV higher.", "Direct absorption that is under 1 per μm, but can still matter in a thick piece, begins at the least direct gap of 2.39 eV.", "The polarisations' onsets lie close together: their spread, from where one reaches 1 per μm to where all do, is 0.02 eV.", "Up to 9 eV, the mean ε₂, smoothed by 0.1 eV, has peaks of 1.9 at 3.3 eV and 8.7 at 5.9 eV.", "The mean index rises by 0.1584 from 656 to 486 nm, for an Abbe number of 9.6, which doesn't count, since the crystal absorbs at or near those wavelengths.", "Sunlight (AM1.5G) offers 18.5 mA/cm² above the band gap of 1.84 eV, of which a film 500 nm thick on a mirror, with no reflection at its front, absorbs 3.7 by direct transitions. With only the radiative loss of a perfect absorber with that gap, a film's efficiency would be 5.1%. With so indirect a gap a real film also absorbs with a phonon's help, as silicon does, and could be far more efficient.", "Spin–orbit coupling, which is left out, narrows the least direct gap by 0.07 eV, and may move the onsets by as much."]}, "run_times": {"this_property": ["HSE06 single point with band energies (14 atoms, 105 k-points, bands at 6 k-points): 35 s on 16 vCPUs (AMD EPYC).", "r²SCAN single point with independent-particle optics (14 atoms, 96 k-points, 24-point k-mesh for the optics, 115 bands, k·p interpolation between the k-points): 61 s on 4 vCPUs (AMD EPYC).", "r²SCAN single point with independent-particle optics (14 atoms, 96 k-points, 1 k-point for the optics, 36 empty bands): 23 s on 4 vCPUs (AMD EPYC).", "Together these used 15 vCPU-minutes."]}}